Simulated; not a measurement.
{"formula": "Pt2Si3", "space_group": "P6_3/mmc", "property": "lattice thermal conductivity", "of": {"temperature_K": 300}, "method": {"name": "harmonic phonons by finite displacements in r²SCAN", "program": "Our DFT code for the forces and phonopy 4.13 for the interpolation, with our own scripts for the force constants and sums", "known_error": "In our tests of r²SCAN, 11 of 136 crystals with a measured structure had an imaginary mode, and in 7 crystals whose lowest mode was at 20i to 73i cm⁻¹, VASP's lay within 9 cm⁻¹ of it."}, "notes": ["The electrons are smeared by 0.15 eV, which weakens any anomaly that comes from the Fermi surface.", "In a metal an imaginary mode can depend on the functional: in our test on a compound without moments, one of about 70i cm⁻¹ in r²SCAN was a real 75 in PBEsol.", "The k-points can move a metal's low modes far: in our tests a denser mesh raised one by half in one metal, and made a large imaginary one real in another.", "The values leave out spin–orbit coupling."], "values": {"conductivity_W_per_m_K": null}, "structure": {"cell": {"a": 3.91, "c": 12.011}, "sites": [["Pt", "4f", "1/3", "2/3", 0.1369], ["Si", "2b", 0, 0, 0.25], ["Si", "4f", "1/3", "2/3", 0.5648]], "relaxed_in": "r²SCAN", "starting_structure": "a calculated one from the Materials Project"}, "ground_state": {"method": "r²SCAN", "program": "our DFT code", "energy_above_hull_meV_per_atom": 17, "magnetic_order": "none"}, "notes_on_the_results": {"notes": ["No conductivity was calculated, since the Boltzmann equation needs every phonon to be real.", "There are imaginary modes at 2 of the 4 wavevectors that were calculated. The lowest calculated mode is 25i cm⁻¹ at Γ. It has 94% of its kinetic energy on Pt, and moves the atoms mostly perpendicular to c. Pt moves furthest. So the crystal, as calculated, would distort at 0 K, unless zero-point motion prevents it. Heat can make such a structure stable, which harmonic phonons can't show."]}, "run_times": {"this_property": ["Our DFT code, r²SCAN single point, 2 runs (10 atoms): 9 s (1,176 k-points) and 10 s (576 k-points) on 4 vCPUs (AMD EPYC).", "Our DFT code, r²SCAN single point, 29 runs: from 13 s (10 atoms, 576 k-points) to 2.7 min (20 atoms, 588 k-points) on 16 vCPUs, summing to 21 min.", "phonopy, phonon spectrum and thermal properties from given force constants (10 atoms): 2 s on 4 vCPUs (AMD EPYC).", "phonopy, phonon density of states from given force constants (10 atoms): 2 s on 4 vCPUs (AMD EPYC).", "Together these used 5.7 vCPU-hours."]}}